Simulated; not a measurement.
{"formula": "La8MgAg2", "space_group": "C2/m", "property": "orbital make-up of the electronic states", "method": {"name": "r²SCAN, with Löwdin's projections of the states", "program": "our DFT code", "known_error": "In our tests on 61 crystals, our DFT code and VASP agreed within 0.05 eV on a centre and 1 point on a share nine times in ten, but another choice of orbitals often changes a share by 10 to 60% of itself, and typically moves a centre by 0.1 eV, or by 0.3 for an early metal's d and 0.7 for a metal's p."}, "notes": ["Our DFT code projects the states on free atoms' orbitals, made orthogonal by Löwdin's method, and our own script averages over energy, so counts and shares are approximate.", "A shell's centre is the mean energy of the middle 80% of its filled states, over all its element's atoms, and its marks are the means around their 10% and 90% points. Its count includes its share of the bonds, so a formally empty shell has one too.", "Energies are from the Fermi level, and states are counted down to −12 eV, or −17 for La 5d. A shell may have gaps between its marks, so its centre is a mean and needn't be a level. Weight in a distant band can pull a mark far out, and the centre too.", "Densities of states are of both spins, and are converged to about 5%, except beside narrow peaks and in dips. Those at the Fermi level are averaged over about 0.1 eV, so beside a steep edge they take in its tail.", "The rest of the states lies in shells that aren't named, such as most elements' outer s, or in no orbital, as between the atoms. Most metals' empty p shells aren't projected on, so their neighbours' counts and shares take in part of that weight.", "The d shell of La is wide enough to take in part of the neighbours' states, so its weight in the filled states and at the Fermi level can be too high.", "The f shell of La is empty in the free atom, so its count is mixed in from other states, and its weight in the filled states and at the Fermi level depends much on the projection."], "values": {"filled_shells": {"La 5d": {"electrons_per_atom": 2.4, "centre_eV": -1.01, "lower_mark_eV": -2.9, "upper_mark_eV": -0.2}, "La 4f": {"electrons_per_atom": 0.1, "centre_eV": -0.7, "lower_mark_eV": -3.0, "upper_mark_eV": -0.1}, "Ag 4d": {"electrons_per_atom": 9.7, "centre_eV": -4.97, "lower_mark_eV": -5.1, "upper_mark_eV": -4.8}}, "states_at_the_fermi_level_per_eV_per_atom": 1.04, "mean_states_per_eV_per_atom_in_ranges_from_the_fermi_level": {"−1.5 to 0 eV": 1.16, "−0.3 to 0 eV": 1.13, "0 to 0.3 eV": 1.01, "0 to 1.5 eV": 1.52}, "shares_at_the_fermi_level_percent": {"La 5d": 75, "La 4f": 8, "Ag 4d": 1, "the rest": 15}, "states_at_the_fermi_level_per_eV_per_atom_of_its_element": {"La 5d": 1.08, "La 4f": 0.11, "Ag 4d": 0.08}}, "structure": {"cell": {"a": 16.883, "b": 5.598, "c": 8.898, "beta": 120.88}, "sites": [["La", "4i", 0.0985, 0, 0.4606], ["La", "4i", 0.1842, 0, 0.9602], ["La", "4i", 0.3536, 0, 0.787], ["La", "4i", 0.4286, 0, 0.2705], ["Mg", "2a", 0, 0, 0], ["Ag", "4i", 0.2715, 0, 0.3732]], "relaxed_in": "r²SCAN", "starting_structure": "a calculated one from the Alexandria database"}, "ground_state": {"method": "r²SCAN", "program": "our DFT code", "energy_above_hull_meV_per_atom": 28, "magnetic_order": "none"}, "notes_on_the_results": {"notes": ["Within 1.5 eV of the Fermi level the density of states, per eV and atom and averaged over about 0.1 eV, is highest (2.59) at the upper end of that range. Within 1.5 eV of the Fermi level it is lowest (0.81) at the lower end of that range."]}, "run_times": {"this_property": ["Our DFT code, r²SCAN single point with density of states (11 atoms, 245 k-points, 1,521-point k-mesh for the density of states): 1.8 min on 16 vCPUs (AMD EPYC)."]}}